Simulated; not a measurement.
{"series": "Capture at the levels of Ta_Hf in polar orthorhombic HfO₂", "what_changes": "the charge", "about": "These values are gathered from the members' own records, and the series may have further members that aren't given here. A pair of members is compared in the methods that have both. The methods disagree on it if two put it in opposite orders, each by more than any stated margin, and it's otherwise too close to tell if one is within that margin. Signs are counted likewise. A percentage is null where the mean size is within the margin. Agreement between methods doesn't show that they're right.", "quantities": [{"quantity": "the level above the valence band, in eV", "methods_and_checks": ["DFT, in supercells of 120 to 224 sites, with the screened hybrid HSE06, r²SCAN with 1/ε∞ of exact exchange (DD-r²SCAN), the middle-range hybrid HISS and plain r²SCAN. Each has its own band edges and its own curves, along the line between the two charges' minima. A small v is a vacancy. HSE06's levels passed their lab check, missing 55 measured ones, mostly in Si, Ge and GaN, by 0.13 eV on average (10% of the gap), while HISS's and r²SCAN's failed it. HSE06's differences within a host missed by 0.14 eV, nearly their own mean size, its only three in oxides were about 0.4 eV too shallow, and no gate oxide or silicon nitride was checked."], "members": [{"member": "(+1/0)", "HSE06": 4.67, "DD-r²SCAN": 5.03, "HISS": 5.17, "r²SCAN": 3.95}, {"member": "(0/-1)", "HSE06": 5.17, "DD-r²SCAN": 5.51, "HISS": 5.82, "r²SCAN": 4.31}, {"member": "(-1/-2)", "note": "-2 is never the stable charge. Its own record has further notes.", "HSE06": 5.41, "DD-r²SCAN": 5.97, "HISS": 6.33, "r²SCAN": 4.56}, {"member": "(-2/-3)", "note": "-2 is never the stable charge. Its own record has further notes.", "HSE06": 5.31, "DD-r²SCAN": 5.82, "HISS": 6.1, "r²SCAN": 4.49}, {"member": "(-3/-4)", "HSE06": 5.54, "DD-r²SCAN": 5.95, "HISS": 6.27, "r²SCAN": 4.7}, {"member": "(-4/-5)", "note": "Its own record has further notes.", "HSE06": 5.74, "DD-r²SCAN": 6.24, "HISS": 6.52, "r²SCAN": 4.9}], "agreement": {"margin": 0.03, "all methods": {"on_each_member's_sign": {"agree": 6, "disagree": 0}, "on_each_pair's_order": {"agree": 14}}, "DD-r²SCAN against HSE06": {"on_each_member's_sign": {"agree": 6, "disagree": 0}, "on_each_pair's_order": {"agree": 14, "disagree": 0}, "mean_difference": 0.447, "mean_absolute_difference_as_percent_of_the_mean_size": 8.4, "mean_absolute_difference_in_changes_between_members_as_percent_of_their_mean_size": 25.0}, "HISS against HSE06": {"on_each_member's_sign": {"agree": 6, "disagree": 0}, "on_each_pair's_order": {"agree": 14}, "mean_difference": 0.728, "mean_absolute_difference_as_percent_of_the_mean_size": 13.7, "mean_absolute_difference_in_changes_between_members_as_percent_of_their_mean_size": 39.2}, "r²SCAN against HSE06": {"on_each_member's_sign": {"agree": 6, "disagree": 0}, "on_each_pair's_order": {"agree": 15, "disagree": 0}, "mean_difference": -0.822, "mean_absolute_difference_as_percent_of_the_mean_size": 15.5, "mean_absolute_difference_in_changes_between_members_as_percent_of_their_mean_size": 12.0}}}, {"quantity": "the mean of the two charges' relaxation energies, in eV", "methods_and_checks": ["DFT, in supercells of 120 to 224 sites, with the screened hybrid HSE06, r²SCAN with 1/ε∞ of exact exchange (DD-r²SCAN), the middle-range hybrid HISS and plain r²SCAN. Each has its own band edges and its own curves, along the line between the two charges' minima. A small v is a vacancy. These missed their lab check: 20 in HSE06, mostly in GaN, were too large by 0.17 eV on average (53% of their mean), as an offset and not a factor, though changes within a host were good to 28%."], "members": [{"member": "(+1/0)", "HSE06": 0.91, "DD-r²SCAN": 0.96, "HISS": 1.02, "r²SCAN": 0.8}, {"member": "(0/-1)", "HSE06": 0.84, "DD-r²SCAN": 0.9, "HISS": 0.94, "r²SCAN": 0.73}, {"member": "(-1/-2)", "note": "-2 is never the stable charge. Its own record has further notes. HSE06's, DD-r²SCAN's, HISS's and r²SCAN's rest on an extended curve."}, {"member": "(-2/-3)", "note": "-2 is never the stable charge. Its own record has further notes.", "HSE06": 1.17, "DD-r²SCAN": 1.22, "HISS": 1.3, "r²SCAN": 1.05}, {"member": "(-3/-4)", "note": "r²SCAN's rests on an extended curve.", "HSE06": 1.08, "DD-r²SCAN": 1.14, "HISS": 1.17, "r²SCAN": 1.02}, {"member": "(-4/-5)", "note": "Its own record has further notes.", "HSE06": 0.75, "DD-r²SCAN": 0.78, "HISS": 0.81, "r²SCAN": 0.68}]}, {"quantity": "the classical barrier to capturing an electron, in eV, where the level is in the gap and the curves give one under 2.5", "methods_and_checks": ["DFT, in supercells of 120 to 224 sites, with the screened hybrid HSE06, r²SCAN with 1/ε∞ of exact exchange (DD-r²SCAN), the middle-range hybrid HISS and plain r²SCAN. Each has its own band edges and its own curves, along the line between the two charges' minima. A small v is a vacancy. These missed their lab check: half of 16 in HSE06 were 0.12 to 2.3 eV where the measured activation energy is under 0.09, so a high one doesn't show that the real capture is slow."], "members": [{"member": "(+1/0)", "note": "HSE06's and r²SCAN's rest on an extended curve.", "HSE06": 0.09, "r²SCAN": 0.02}, {"member": "(0/-1)", "note": "HSE06's rests on an extended curve.", "HSE06": 0.01, "DD-r²SCAN": 0.09, "HISS": 0.02, "r²SCAN": 0.0}, {"member": "(-1/-2)", "note": "-2 is never the stable charge. Its own record has further notes. HSE06's is 0.3 to 0.5, by where the extension begins. HISS's and r²SCAN's rest on an extended curve."}, {"member": "(-2/-3)", "note": "-2 is never the stable charge. Its own record has further notes.", "HSE06": 0.06, "DD-r²SCAN": 0.01, "HISS": 0.07}, {"member": "(-3/-4)", "HSE06": 0.08, "DD-r²SCAN": 0.0, "HISS": 0.04}, {"member": "(-4/-5)", "note": "Its own record has further notes.", "HSE06": 0.05, "DD-r²SCAN": 0.01, "HISS": 0.04}]}]}